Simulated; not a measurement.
{"formula": "Rb5NdO4", "space_group": "Pmmn", "property": "refractive index and optical absorption", "method": {"name": "r²SCAN+rVV10 by independent particles, moved to HSE06's gap, without excitons, local fields, phonons or spin–orbit coupling", "program": "our DFT code", "known_error": "We have no test with 4f electrons held in the core, and in our tests on 54 other crystals with direct gaps over 1.2 eV, it missed the refractive index measured below the gap by 3% on average."}, "notes": ["The 4f electrons of Nd are held in the core, so every transition from or to them is missing, and the real crystal can absorb light below these onsets.", "The onsets share the error of HSE06's gap. In our tests on six semiconductors with 4f electrons in the core, HSE06's gap was narrower than the measured one, mostly an edge of absorption, by 0.35 eV on average and by up to 0.6.", "The remaining notes are on the crystal's structure and ground state.", "Nd is calculated as trivalent, with its 4f electrons held in the core, so their moment and levels are left out. Its PAW file is pslibrary's, regenerated with an added f projector that was set by agreement with VASP.", "The gap in r²SCAN+rVV10 is typically 20 to 30% too narrow, by our tests."], "values": {"refractive_index_at_long_wavelengths": 1.72, "electronic_permittivity": 2.94, "refractive_index_at_589_nm": 1.76, "refractive_index_at_589_nm_by_polarisation": {"along a": 1.77, "along b": 1.76, "along c": 1.74}, "birefringence_at_long_wavelengths": 0.025, "birefringence_at_589_nm": 0.029, "abbe_number": 24, "onset_of_direct_absorption_at_1_per_μm_eV": 4.0, "onset_above_band_gap_eV": 1.03, "onset_of_direct_absorption_at_10_per_μm_eV": 4.54, "direct_absorption_at_589_nm_per_μm": 0, "efficiency_of_an_ideal_solar_cell_0.5_μm_thick_by_direct_absorption_percent": 0.6}, "structure": {"origin_choice": 2, "cell": {"a": 8.597, "b": 9.019, "c": 6.567}, "sites": [["Rb", "2a", 0.25, 0.25, 0.1751], ["Rb", "8g", 0.0136, 0.5606, 0.2587], ["Nd", "2b", 0.25, 0.75, 0.7846], ["O", "4e", 0.25, 0.5379, 0.9698], ["O", "4f", 0.527, 0.25, 0.3959]], "relaxed_in": "r²SCAN+rVV10", "starting_structure": "a calculated one from the Alexandria database"}, "ground_state": {"method": "r²SCAN+rVV10", "program": "our DFT code", "energy_above_hull_meV_per_atom": 28, "magnetic_order_without_4f_moments": "none"}, "notes_on_the_results": {"notes": ["Every transition is moved up by 1.03 eV, which makes the least direct gap 2.97 eV, as in HSE06. That is also its band gap.", "The transition across r²SCAN+rVV10's least direct gap, at Γ, is forbidden or nearly so: its Kane energy 2|p|²/m is under 0.01 eV. The first transition at that point whose mean Kane energy is 1 eV or more lies 1.16 eV higher.", "Direct absorption that is under 1 per μm, but can still matter in a thick piece, begins at the least direct gap of 2.97 eV.", "Some polarisation reaches 1 per μm at 3.82 eV, and at 4.05 eV all of them do, a spread of 0.23 eV. By axis, it is first reached at 4.05 eV along a, 4.05 eV along b and 3.82 eV along c.", "Up to 10 eV, the mean ε₂, smoothed by 0.1 eV, has peaks of 3.2 at 6.2 eV and 2.4 at 8.4 eV.", "Sunlight (AM1.5G) offers 2.0 mA/cm² above the band gap of 2.97 eV, of which a film 500 nm thick on a mirror, with no reflection at its front, absorbs 0.2. With only the radiative loss of a perfect absorber with that gap, a film's efficiency would be 0.6%."]}, "run_times": {"this_property": ["Our DFT code, HSE06 single point with band energies (20 atoms, 24 k-points, bands at 4 k-points): 2.1 min on 32 vCPUs (Intel Xeon).", "Our DFT code, r²SCAN+rVV10 single point with independent-particle optics (20 atoms, 54 k-points, 183 bands, k·p interpolation between the k-points): 2.9 min on 4 vCPUs (Intel Xeon).", "Our DFT code, r²SCAN+rVV10 single point with independent-particle optics (20 atoms, 54 k-points, 1 k-point for the optics, 46 empty bands): 28 s on 16 vCPUs (Intel Xeon).", "Together these used 85 vCPU-minutes."]}}